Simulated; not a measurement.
{"formula": "NbCrB4", "space_group": "Immm", "property": "relaxed structure and formation energy", "method": {"name": "r²SCAN", "program": "dft", "known_error": "On magnetic metals in our tests, it missed measured formation enthalpies by 0.08 eV per atom and volumes by 2% on average. Its competing phases and elements may have used any of our builds. Put on one zero, their energies agreed within 0.13 meV per atom in nine of ten, but about one magnetic run in fifty ended in another state."}, "notes": ["A learned potential took the relaxation's first steps, and DFT finished it. No distortion of lower symmetry was looked for, except any that an order of spins or orbitals brings, so the crystal may be unstable against one.", "The hull is built from a list of measured and predicted phases of these elements, in the same method. Most of those were relaxed by a learned potential and then loosely by DFT, which in a few left the potential's cell as it was.", "In our tests the cohesive energies of 22 transition metals missed by 0.4 eV per atom on average, and a compound carries its elements' errors in proportion.", "The states at the Fermi level are averaged over about 0.1 eV.", "The formation energy is relative to bcc Nb, antiferromagnetic bcc Cr and α-rhombohedral B.", "Our list of phases has no other structure of this formula, so none was compared.", "r²SCAN puts the magnetic metals Cr, Fe and Co too low in energy beside many of their compounds, so one that has been made can seem unstable, most of all where that element is among its competing phases. In our tests, the formation energies of CoSb, Co₂P, Zr₂Co, HfCo₂, FeGe, FeSi and Cr₃Si lay about 0.1 to 0.2 eV per atom above measured ones, but those of Pt's alloys with Cr or Fe (CrPt₃, FePt, FePt₃ and Fe₃Pt) lay about as far below.", "r²SCAN can give a metal moments that are too large, or that the real one lacks, and can choose the wrong order."], "caution": "Some of these results are doubtful; see the notes after them.", "structure": {"cell": {"a": 3.041, "b": 5.27, "c": 6.533}, "sites": [["Nb", "2a", 0, 0, 0], ["Cr", "2c", 0.5, 0.5, 0], ["B", "8l", 0, 0.3326, 0.2474]], "relaxed_in": "r²SCAN", "before_relaxation": {"source": "a calculated one from the Open Quantum Materials Database", "space_group": "Immm", "cell": {"a": 3.048, "b": 5.262, "c": 6.386}, "sites": [["Nb", "2a", 0, 0, 0], ["Cr", "2c", 0.5, 0.5, 0], ["B", "8l", 0, 0.3332, 0.2469]]}}, "values": {"formation_energy_eV_per_atom": -0.521, "energy_above_hull_meV_per_atom": 48, "cohesive_energy_eV_per_atom": 6.3, "band_gap_eV": 0.0, "states_at_fermi_level_per_eV_per_atom": 0.27, "unenhanced_sommerfeld_coefficient_mJ_per_K2_per_mol_of_atoms": 0.63, "density_g_per_cm3": 5.97, "volume_Å3_per_atom": 8.72, "magnetic_order": "antiferromagnetic", "kind_of_order_is_decided_in_this_method": true, "net_moment_μB_per_formula_unit": 0.0, "dimensions_of_bonding": 3, "is_polar": false, "nearest_neighbours_Å": {"B–B": 1.75, "Nb–B": 2.38, "Cr–B": 2.39}, "neighbours": {"Nb": "12 B (4 at 2.38 and 8 at 2.41 Å), 2 Nb at 3.04 Å and 6 Cr (4 at 3.04 and 2 at 3.27 Å)", "Cr": "12 B (8 at 2.39 and 4 at 2.41 Å), 2 Cr at 3.04 Å and 6 Nb (4 at 3.04 and 2 at 3.27 Å)", "B": "3 B (2 at 1.75 and 1 at 1.76 Å), 3 Nb (1 at 2.38 and 2 at 2.41 Å) and 3 Cr (2 at 2.39 and 1 at 2.41 Å)"}, "lowest_mixture_of_other_formulas": [{"formula": "Nb5B12", "space_group": "R-3m", "share_of_atoms": 0.567, "formation_energy_eV_per_atom": -0.719, "structure_is_from": "our own calculations"}, {"formula": "CrB2", "space_group": "P6/mmm", "share_of_atoms": 0.3, "formation_energy_eV_per_atom": -0.351, "structure_is_from": "the Materials Project"}, {"formula": "CrB", "space_group": "I4_1/amd", "share_of_atoms": 0.133, "formation_energy_eV_per_atom": -0.424, "structure_is_from": "the Materials Project"}], "energy_above_that_mixture_meV_per_atom": 48}, "notes_on_the_results": {"notes": ["In its magnetic order, a distortion strains the crystal by up to 0.2%, which is averaged out in the structure that is given.", "Its electrons could fill whole bands, but these overlap the next by at least 0.81 eV."]}, "run_times": {"relaxation_and_ground_state": ["The learned potential PET-OMat, first guess at the structure, which DFT may not use (6 atoms): 6 s on 4 vCPUs (AMD EPYC).", "r²SCAN single point, 8 runs: from 6 s (6 atoms, 192 k-points, spin-polarised) to 21 s (6 atoms, 1,728 k-points, spin-polarised) on 4 vCPUs (Intel Xeon), summing to 96 s.", "r²SCAN single point, 7 runs (spin-polarised): from 4 s (12 atoms, 384 k-points, light settings) to 41 s (24 atoms, 256 k-points, light settings) on 16 vCPUs, summing to 1.8 min.", "r²SCAN relaxation, 5 runs (spin-polarised): from 6 s (12 atoms, 360 k-points, 6 steps) to 45 s (12 atoms, 960 k-points, 5 steps) on 16 vCPUs, summing to 98 s.", "r²SCAN single point with band energies (12 atoms, 960 k-points, bands at 614 k-points, spin-polarised): 27 s on 16 vCPUs (Intel Xeon).", "Together these used 68 vCPU-minutes."]}}